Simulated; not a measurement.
{"formula": "HfAuIn2", "space_group": "P4/mmm", "property": "optical response and colour of a metal", "method": {"name": "r²SCAN", "program": "dft", "known_error": "In our tests on 21 metals, its reflectance near 633 nm missed the measured one by 4 percentage points in the median, but by 19 to 28 in copper, TiN and AuAl₂, and in an earlier test by 38 in VN."}, "notes": ["The spectrum is that of independent particles, without local fields or spin–orbit coupling. The free electrons' damping isn't calculated, but taken as 0.1 eV. The transitions between bands are smeared by 0.1 eV, and their lifetimes, which would smooth peaks and dips, are left out.", "A reflectance is a flat surface's at normal incidence, and the colour is that of its mirror reflection in daylight. They and ε are means over polarisations. The film is free-standing and has that mean ε, and the sunlight is AM1.5G. The sphere is far smaller than the wavelength, and a value for a range is a mean over photon energy.", "r²SCAN puts the filled d bands of Au too high, so any transitions from them begin too low, in a true metal by some tenths of an eV.", "The lowest plasmon is taken as the first energy at which ε₁ rises through zero with an ε₂ under 2, or under 5 if that zero is sharp. The strongest peak of energy loss can lie far higher. Over 8 eV ε₁ often grazes zero, so the plasmon can be many eV wide, and another zero could have counted. Its energy hasn't been tested against measurement."], "structure": {"cell": {"a": 4.374, "c": 4.239}, "sites": [["Hf", "1a", 0, 0, 0], ["Au", "1c", 0.5, 0.5, 0], ["In", "2e", 0, 0.5, 0.5]], "relaxed_in": "r²SCAN", "starting_structure": "a calculated one from the Alexandria database"}, "values": {"unscreened_plasma_energy_of_free_electrons_eV": 5.0, "least_unscreened_plasma_energy_over_polarisations_eV": 4.87, "polarisation_of_plasmon_and_onset": "none, as they are those of the mean ε", "lowest_plasmon_eV": 12.73, "interband_onset_eV": null, "reflectance_percent": {"450 nm": 55, "550 nm": 57, "633 nm": 57, "650 nm": 57}, "permittivity_at_633_nm": {"ε1": 4.3, "ε2": 29}, "interband_ε2": {"0.5 eV": 21, "0.75 eV": 22, "1 eV": 26, "1.25 eV": 19, "1.5 eV": 20, "2 eV": 28, "3 eV": 16, "5 eV": 11}, "colour_CIELAB": {"L*": 80, "a*": 0, "b*": 1, "C*": 1}, "sunlight_absorbed_by_an_opaque_piece_percent": 43, "daylight_through_a_10_nm_film_percent": 18, "width_of_hyperbolic_range_eV": 0.0, "absorption_of_a_small_sphere_in_water_um2_per_um3": {"400 to 700 nm": 12, "700 to 1350 nm": 5.3}, "mean_interband_ε2_from_800_to_2500_nm": 22}, "ground_state": {"method": "r²SCAN", "program": "dft", "energy_above_hull_meV_per_atom": 92, "magnetic_order": "none"}, "notes_on_the_results": {"notes": ["The free electrons' plasma energy is 5.00 eV (4.9 across c and 5.2 along c). The mean ε₁ first rises through zero at 1.18 eV, but with an ε₂ of 21 that is too damped to count as a plasmon. The lowest zero that is sharp, or has little loss, is the plasmon at 12.73 eV.", "Up to 8 eV, the mean ε₂ of the transitions between bands has local peaks of 27 at 1.0 eV and 29 at 1.9 eV. It is already over 1 at 0.3 eV, the lowest energy that is looked at, so no onset is given. A clear window, in which it stays under 1 just above the plasmon, is looked for only where the plasmon lies under 5 eV.", "At 633 nm, depending on the polarisation, it reflects 60% across c and 52% along c, a contrast of 7 points by the unrounded values.", "The absorption of a small sphere of it in water has no strong, clear peak between 0.5 and 5 eV, but rises to 49 μm² per μm³ by 5 eV. The sphere's plasmon needs ε₁ near −3.5 and a small ε₂.", "From 2.99 eV to 4.44 eV, ε₁ is negative for one polarisation and positive for another, and that is the widest of several such stretches. But to count as hyperbolic it has to be larger in size than ε₂ in both, and no such range is 0.05 eV wide. Within that stretch it comes nearest at 4.20 eV, where ε is −1.5 + 9.7i across c and 1.9 + 14i along c."]}, "run_times": {"this_property": ["r²SCAN single point with independent-particle optics (4 atoms, 686 k-points, 66 bands, k·p interpolation between the k-points): 50 s on 4 vCPUs (Intel Xeon)."]}}